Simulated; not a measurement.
{"formula": "ZnVSF5", "space_group": "P-1", "property": "phonon spectrum", "method": {"name": "harmonic phonons by finite displacements in r²SCAN+U", "program": "The DFT code for the forces and phonopy 4.13 for the interpolation, with our own scripts for the force constants and sums", "known_error": "In our tests of r²SCAN on magnetic insulators, mostly with a U, the highest optical frequency at Γ, without any longitudinal shift, was typically 1% from the measured one and at worst 35% (17 crystals), and the entropy, which lacks the spins' part, up to 22% too low (4)."}, "notes": ["The force constants are from frozen waves at 8 distinct wavevectors, on a superlattice that is at least 12 Å across.", "The LO–TO splitting is from Born charges and ε∞ found by perturbation theory with PBEsol+U, on the crystal as relaxed in PBEsol+U, with a U of 2.4 eV on V, so the longitudinal modes and the highest frequency are less sure than the rest.", "The optical frequencies at Γ are without the shift of the longitudinal modes.", "The sums over the modes are given whether or not the crystal survives to each temperature, and leave out anharmonicity, thermal expansion and the spins' part.", "An instability between the calculated wavevectors could be missed, as could a weak one to a uniform strain.", "The Debye temperature is that of a Debye spectrum with the same mean frequency, and can lie far from the usual one, which rests on the sound waves.", "Wavevectors q are in the reciprocal axes of the conventional cell.", "The remaining notes are on the crystal's structure and ground state.", "In our tests on five chlorides and bromides, the gap in r²SCAN with a U was up to 1.5 eV too narrow. We have tested no fluoride, whose gap may be several eV too narrow.", "r²SCAN+U can choose the wrong magnetic order, or give one to a crystal that really has none."], "caution": "Some of these results are doubtful; see the notes after them.", "values": {"has_imaginary_modes": null, "highest_frequency_cm-1": 699, "optical_frequencies_at_gamma_cm-1": [46, 68, 70, 82, 85, 88, 109, 120, 124, 135, 147, 148, 155, 159, 167, 175, 201, 215, 215, 228, 237, 255, 275, 283, 287, 294, 302, 316, 318, 332, 337, 350, 374, 384, 443, 457, 491, 494, 505, 530, 538, 561, 599, 618, 631], "highest_longitudinal_frequency_at_gamma_cm-1": 698, "frequencies_at_zone_boundary_cm-1": {"q = (0, 0, 1/2)": [9, 17, 51, 58, 60, 65, 70, 85, 86, 111, 118, 133, 142, 144, 153, 154, 160, 173, 174, 202, 212, 215, 228, 237, 256, 274, 284, 287, 299, 311, 317, 318, 332, 335, 350, 375, 384, 443, 457, 491, 493, 508, 530, 538, 562, 599, 618, 699], "q = (1/2, 1/2, 1/2)": [28, 49, 49, 54, 72, 80, 81, 97, 106, 111, 118, 121, 124, 140, 145, 154, 164, 177, 179, 192, 199, 218, 232, 240, 256, 268, 288, 292, 297, 306, 317, 327, 330, 336, 338, 370, 385, 450, 485, 499, 512, 533, 538, 539, 583, 598, 605, 638], "q = (1/2, 1/2, 0)": [31, 50, 60, 63, 63, 76, 89, 99, 101, 108, 116, 123, 124, 130, 146, 155, 167, 175, 180, 193, 197, 219, 232, 240, 256, 268, 285, 293, 300, 310, 312, 325, 328, 334, 347, 366, 386, 450, 484, 500, 506, 524, 534, 538, 583, 598, 605, 663], "q = (0, 1/2, 1/2)": [32, 49, 59, 68, 71, 74, 88, 100, 104, 109, 118, 125, 126, 132, 137, 152, 161, 176, 180, 199, 201, 215, 219, 244, 262, 280, 283, 298, 308, 312, 319, 326, 338, 339, 355, 373, 374, 392, 476, 501, 509, 525, 543, 562, 583, 597, 602, 612], "q = (1/2, 0, 1/2)": [32, 42, 56, 62, 71, 73, 86, 95, 101, 113, 117, 120, 131, 140, 141, 151, 159, 170, 177, 179, 188, 210, 238, 252, 273, 278, 283, 294, 299, 305, 316, 322, 328, 338, 369, 381, 382, 395, 469, 493, 514, 525, 531, 559, 575, 596, 598, 632], "q = (0, 1/2, 0)": [35, 49, 55, 59, 63, 78, 94, 103, 103, 109, 114, 124, 125, 131, 137, 149, 163, 177, 177, 200, 201, 215, 220, 246, 264, 279, 282, 294, 308, 310, 324, 328, 335, 340, 353, 371, 374, 391, 477, 501, 509, 523, 542, 562, 570, 582, 599, 640], "q = (1/2, 0, 0)": [44, 46, 54, 58, 65, 72, 84, 106, 111, 111, 115, 117, 125, 143, 143, 148, 151, 169, 177, 180, 188, 210, 238, 252, 273, 281, 286, 295, 297, 306, 313, 316, 330, 340, 370, 381, 384, 394, 466, 493, 514, 525, 532, 558, 574, 598, 614, 617]}, "dispersion_cm-1": {"(ζ, 0, 0)": {"ζ = 0": [0, 0, 0, 46, 68, 70, 81, 85, 88, 109, 121, 124, 135, 148, 150, 155, 159, 167, 175, 202, 215, 217, 228, 239, 256, 275, 286, 287, 294, 303, 316, 318, 332, 337, 352, 381, 384, 443, 457, 491, 494, 506, 535, 561, 594, 599, 618, 639], "ζ = 1/4*": [28, 34, 45, 55, 70, 70, 79, 93, 99, 109, 116, 124, 128, 139, 144, 148, 168, 171, 174, 194, 197, 213, 232, 249, 256, 280, 285, 291, 298, 308, 316, 321, 328, 339, 351, 381, 387, 422, 464, 488, 495, 520, 536, 561, 590, 598, 613, 628], "ζ = 1/2": [44, 46, 54, 58, 65, 72, 84, 106, 111, 111, 115, 117, 125, 143, 143, 148, 151, 169, 177, 180, 188, 210, 238, 252, 273, 281, 286, 295, 297, 306, 313, 316, 330, 340, 370, 381, 384, 394, 466, 493, 514, 525, 532, 558, 574, 598, 614, 617]}, "(0, ζ, 0)": {"ζ = 0": [0, 0, 0, 46, 68, 71, 82, 85, 88, 109, 123, 134, 135, 148, 155, 157, 159, 168, 175, 207, 215, 215, 228, 238, 256, 275, 287, 291, 299, 307, 316, 319, 332, 337, 353, 374, 384, 444, 457, 491, 494, 506, 535, 542, 599, 612, 618, 635], "ζ = 1/4*": [22, 38, 48, 59, 70, 74, 77, 92, 98, 110, 116, 117, 133, 137, 145, 155, 166, 169, 180, 204, 205, 222, 225, 242, 256, 279, 292, 294, 296, 313, 316, 322, 335, 337, 351, 366, 380, 424, 467, 496, 497, 523, 537, 545, 590, 599, 609, 637], "ζ = 1/2": [35, 49, 55, 59, 63, 78, 94, 103, 103, 109, 114, 124, 125, 131, 137, 149, 163, 177, 177, 200, 201, 215, 220, 246, 264, 279, 282, 294, 308, 310, 324, 328, 335, 340, 353, 371, 374, 391, 477, 501, 509, 523, 542, 562, 570, 582, 599, 640]}, "(0, 0, ζ)": {"ζ = 0": [0, 0, 0, 46, 68, 70, 82, 85, 88, 109, 121, 135, 140, 147, 148, 156, 159, 172, 175, 201, 215, 215, 228, 237, 255, 275, 283, 287, 297, 308, 316, 319, 332, 337, 350, 374, 384, 443, 457, 491, 494, 508, 530, 538, 562, 599, 618, 698], "ζ = 1/4*": [6, 12, 33, 49, 67, 68, 78, 83, 88, 110, 119, 134, 141, 145, 151, 155, 160, 172, 175, 202, 213, 215, 228, 237, 255, 275, 283, 287, 299, 309, 316, 318, 332, 336, 350, 374, 384, 443, 457, 491, 494, 508, 530, 538, 562, 599, 617, 698], "ζ = 1/2": [9, 17, 51, 58, 60, 65, 70, 85, 86, 111, 118, 133, 142, 144, 153, 154, 160, 173, 174, 202, 212, 215, 228, 237, 256, 274, 284, 287, 299, 311, 317, 318, 332, 335, 350, 375, 384, 443, 457, 491, 493, 508, 530, 538, 562, 599, 618, 699]}}, "density_of_states": {"bin_width_cm-1": 40, "percent_of_modes": [2, 10, 10, 11, 8, 6, 5, 12, 8, 5, 1, 2, 5, 6, 5, 3, 1, 0]}, "mean_frequency_cm-1": 275, "mean_frequency_by_element_cm-1": {"Zn": 169, "V": 342, "S": 221, "F": 293}, "debye_temperature_of_the_mean_frequency_K": 527, "widest_gap_cm-1": 6, "branch_groups": [{"branches": 38, "range_cm-1": [0, 450], "kinetic_energy_percent": {"F": 61, "Zn": 16, "S": 13, "V": 11}}, {"branches": 10, "range_cm-1": [456, 699], "kinetic_energy_percent": {"F": 69, "V": 20, "S": 10}}], "zero_point_energy_meV_per_atom": 51.1, "vibrational_free_energy_meV_per_atom": {"50 K": 50, "100 K": 47, "200 K": 33, "298 K": 10, "600 K": -100, "1000 K": -303}, "vibrational_entropy_J_per_K_mol_atoms": {"50 K": 3.2, "100 K": 8.7, "200 K": 18.7, "298 K": 26.4, "600 K": 42.2, "1000 K": 54.6}, "isochoric_heat_capacity_J_per_K_mol_atoms": {"50 K": 5.3, "100 K": 10.9, "200 K": 17.8, "298 K": 20.9, "600 K": 23.8, "1000 K": 24.5}, "isochoric_specific_heat_at_298_K_J_per_g_K": 0.687, "mean_on_site_force_constant_N_per_m": {"Zn": 150, "V": 460, "S": 168, "F": 126}, "rms_displacement_along_one_axis_at_298_K_Å": null, "rms_displacement_along_one_axis_at_0_K_Å": null, "rms_displacement_by_axis_at_298_K_Å": null}, "structure": {"cell": {"a": 6.135, "b": 6.297, "c": 8.873, "alpha": 91.7, "beta": 103.85, "gamma": 108.62}, "sites": [["Zn", "2i", 0.1105, 0.5315, 0.2301], ["V", "1a", 0, 0, 0], ["V", "1e", 0.5, 0.5, 0], ["S", "2i", 0.1612, 0.5937, 0.4927], ["F", "2i", -0.0406, 0.8146, 0.8256], ["F", "2i", 0.2273, 0.5583, 0.8823], ["F", "2i", 0.1359, 0.8245, 0.1296], ["F", "2i", 0.305, 0.1757, -0.0154], ["F", "2i", 0.4155, 0.5606, 0.1859]], "relaxed_in": "r²SCAN+U (U = 1 eV on V)", "starting_structure": "a calculated one from the Alexandria database"}, "ground_state": {"method": "r²SCAN+U", "program": "dft", "energy_above_hull_meV_per_atom": 133, "magnetic_order": "antiferromagnetic"}, "notes_on_the_results": {"notes": ["No mode is imaginary at the wavevectors that were calculated. Between them the interpolation dips to 14i cm⁻¹ in a few modes, which is probably its own error. Calculated directly at q = (1/5, −1/5, 0), where it gave 13i, the lowest mode is 18 cm⁻¹.", "The mode of 9 cm⁻¹ at q = (0, 0, 1/2) is within the calculation's noise of zero, and so might be imaginary.", "The zone's boundary is listed only where a wave doubles the cell. The softest mode there has 41% of its kinetic energy on F, 29% on Zn and 22% on V, and moves the atoms mostly along b.", "The displacements are unsettled and may be far off, and the sums at 50 to 200 K are less sure than the rest, since they rest on the longest waves, which the interpolation makes too soft.", "The forces are those of its calculated antiferromagnetic order at 0 K.", "The dispersion's lines are in the reciprocal axes of the conventional cell, and run from Γ up to the wave that doubles the primitive cell. A point with * is interpolated, which is least sure for the lowest branches, and can make a real mode imaginary. At ζ = 0 the longitudinal modes have their shift for that direction. Here the interpolation may well make the lowest modes too soft.", "The remaining notes are on the crystal's structure and ground state.", "The crystal's relaxation moved far from the starting structure."]}, "run_times": {"this_property": ["r²SCAN+U single point, 233 runs (spin-polarised): from 73 s (32 atoms, 96 k-points) to 4.0 min (64 atoms, 48 k-points) on 16 vCPUs (AMD EPYC), summing to 10 h.", "r²SCAN+U single point, 24 runs (160 atoms, 24 k-points, spin-polarised): 6.1 to 7.9 min each on 32 vCPUs (AMD EPYC), summing to 2.8 h.", "PBEsol+U single point, 4 runs (32 atoms, spin-polarised): from 16 s (24 k-points) to 44 s (96 k-points) on 16 vCPUs (AMD EPYC), summing to 1.9 min.", "PBEsol+U search for the lowest filling of the orbitals (32 atoms, 8 k-points, spin-polarised, light settings): 4.0 min on 4 vCPUs (AMD EPYC).", "PBEsol+U relaxation (32 atoms, 36 k-points, spin-polarised, 10 steps): 64 s on 16 vCPUs (AMD EPYC).", "PBEsol+U single point with band energies, 2 runs (32 atoms, 72 k-points, spin-polarised): 55 s (bands at 64 k-points) and 75 s (bands at 141 k-points) on 16 vCPUs (AMD EPYC).", "PBEsol+U DFPT permittivity and Born charges with their ground state (32 atoms, 72 k-points, further k-points of its own for the field's response, spin-polarised): 5.2 min on 16 vCPUs (AMD EPYC).", "phonopy, phonon spectrum and thermal properties from given force constants (16 atoms): 7 s on 4 vCPUs (AMD EPYC).", "phonopy, phonon density of states from given force constants (16 atoms): 3 s on 4 vCPUs (AMD EPYC).", "phonopy, phonon dispersion from given force constants (16 atoms): 1 s on 4 vCPUs (AMD EPYC).", "Together these used 252 vCPU-hours."]}}